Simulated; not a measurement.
{"material": "amorphous BeTiO₃ on Si", "family": "amorphous insulators on silicon, germanium and other cubic channels", "design": {"channel": "Si", "host": "Be", "guest": "Ti", "share": 0.5, "nitrogen": 0}, "what": "one cell of amorphous BeTiO₃", "formula": "Be24Ti24O72", "method": "Quenched from the melt with the learned potential PET-MAD, which also gave the vibrations, and relaxed with its cell in r²SCAN (our DFT code). The gap with vibrations is from one snapshot, so its difference from the gap at rest is noisy. A gap is at Γ. It passes over one filled level for every 20 anions, and up to as many empty ones that are spread over fewer than ten atoms. The optical permittivity is from r²SCAN in VASP.", "check_against_measurements": {"summary": "This method failed its check, against internal photoemission from one group on 12 channels and photoemission from seven groups on silicon. Between channels, a change in the insulator's conduction edge over the channel's valence edge was 0.68 eV off (root mean square), where 0.5 was allowed and predicting no change gives 0.70. A change of insulator was 0.69 eV off for electrons, against 0.64, and 0.87 for holes, against 0.92. Without silica, both were about twice as far off as predicting no change. Against internal photoemission, the conduction edges of insulators other than silica lay 0.5 eV too low on silicon, on average, and 0.5 eV too high on germanium. Barriers for holes were 0.7 eV too high on average, and Al₂O₃'s and HfO₂'s on silicon 0.9 to 2.3 eV too high. Nine of the alloy channels weren't compared, SiGe among them. The channel's gap, which the barrier for electrons subtracts, is unchecked, as are the density, the permittivity and the bonds.", "properties": {}}, "caveats": ["By our own rule, a cell is partly crystallised if its cations' strongest Bragg peak is over half a perfect crystal's. Glassy ones have 0.15 to 0.4 of it, and some lie between.", "The hybrid's gaps of these glasses can miss those of real films by about 2 eV either way. Silica's is 9.9 eV against a measured 8.9 (Afanas'ev and Stesmans, 2000)."], "quench_ps": 14.4, "partly_crystallised": false, "density_g_cm3": 3.284, "optical_permittivity_zz": 4.099, "gap_ev": {"r2scan": 3.297, "hse06": 4.485, "dielectric_dependent_pbe0": 5.195, "dielectric_dependent_pbe0_with_vibrations": 5.007}, "cations": {"Be": {"anions_around": 3.625, "median_bond_angstrom": 1.613}, "Ti": {"anions_around": 5.667, "median_bond_angstrom": 1.929}}, "largest_force_left_ev_angstrom": 0.051, "structure_from_learned_potential": {"lattice_angstrom": [[10.928, 0.0, 0.0], [0.0, 10.928, 0.0], [0.0, 0.0, 10.928]], "sites_fractional": [["O", 0.7241, 0.6899, 0.9474], ["O", 0.9377, 0.4293, 0.2419], ["O", 0.8936, 0.5399, 0.0262], ["O", 0.4884, 0.0234, 0.9696], ["O", 0.3175, 0.1392, 0.1184], ["O", 0.7977, 0.9915, 0.1619], ["O", 0.1785, 0.8686, 0.5436], ["Ti", 0.7885, 0.6989, 0.3689], ["Ti", 0.1945, 0.6608, 0.0511], ["O", 0.1592, 0.5704, 0.9251], ["O", 0.4438, 0.8613, 0.594], ["O", 0.117, 0.1832, 0.1908], ["O", 0.1752, 0.2747, 0.7849], ["O", 0.2423, 0.0426, 0.3682], ["Be", 0.4371, 0.7374, 0.6551], ["O", 0.71, 0.6889, 0.5101], ["Ti", 0.3044, 0.1443, 0.5025], ["Be", 0.7589, 0.4472, 0.5211], ["Ti", 0.1242, 0.4127, 0.8688], ["Ti", 0.7907, 0.0756, 0.9898], ["O", 0.8478, 0.6822, 0.7635], ["Ti", 0.3698, 0.6278, 0.3858], ["Ti", 0.5492, 0.9667, 0.5501], ["Be", 0.6319, 0.6151, 0.6054], ["Ti", 0.8266, 0.5366, 0.8728], ["Ti", 0.1623, 0.7644, 0.6749], ["Be", 0.2486, 0.3667, 0.4142], ["O", 0.551, 0.664, 0.7187], ["O", 0.7204, 0.5715, 0.2748], ["Be", 0.9638, 0.1854, 0.5866], ["Be", 0.4971, 0.8127, 0.2774], ["Be", 0.2464, 0.1464, 0.7795], ["O", 0.3878, 0.6279, 0.5572], ["O", 0.7377, 0.1018, 0.377], ["Ti", 0.8998, 0.3611, 0.0803], ["Ti", 0.4837, 0.162, 0.069], ["Be", 0.1147, 0.9863, 0.6282], ["O", 0.3535, 0.8088, 0.3194], ["O", 0.0685, 0.6352, 0.1614], ["O", 0.0665, 0.8662, 0.3074], ["Ti", 0.0653, 0.571, 0.3237], ["O", 0.8102, 0.3564, 0.9329], ["Be", 0.9542, 0.4108, 0.6627], ["O", 0.3079, 0.2508, 0.336], ["O", 0.7311, 0.9674, 0.5911], ["Be", 0.9784, 0.1684, 0.2156], ["O", 0.2681, 0.3497, 0.9949], ["O", 0.4405, 0.3934, 0.7062], ["O", 0.0414, 0.9568, 0.0987], ["Ti", 0.5682, 0.6378, 0.8989], ["Be", 0.3489, 0.7822, 0.8907], ["O", 0.861, 0.741, 0.1838], ["Be", 0.8051, 0.2315, 0.4109], ["Be", 0.5755, 0.3859, 0.6626], ["O", 0.2089, 0.4784, 0.7053], ["O", 0.2611, 0.3033, 0.544], ["O", 0.9707, 0.7585, 0.9736], ["O", 0.5749, 0.9032, 0.3847], ["Ti", 0.6554, 0.3681, 0.001], ["O", 0.6632, 0.183, 0.0181], ["O", 0.9733, 0.4561, 0.7979], ["Be", 0.3956, 0.3482, 0.2845], ["Ti", 0.3978, 0.4502, 0.0393], ["O", 0.0278, 0.3061, 0.6087], ["O", 0.6339, 0.4768, 0.5798], ["O", 0.3876, 0.1602, 0.8026], ["O", 0.9208, 0.964, 0.8953], ["Be", 0.9395, 0.6631, 0.0867], ["Be", 0.5622, 0.8956, 0.0112], ["O", 0.1964, 0.6547, 0.3814], ["O", 0.9943, 0.0449, 0.5667], ["O", 0.4633, 0.1084, 0.5151], ["O", 0.9439, 0.2098, 0.3484], ["O", 0.4845, 0.7845, 0.9369], ["Ti", 0.3594, 0.535, 0.7167], ["O", 0.5735, 0.0259, 0.7288], ["O", 0.3599, 0.4623, 0.3639], ["Be", 0.9997, 0.3409, 0.339], ["O", 0.1701, 0.0781, 0.9144], ["Ti", 0.6492, 0.9957, 0.2586], ["O", 0.3201, 0.7296, 0.7553], ["O", 0.8202, 0.1889, 0.5659], ["Ti", 0.0818, 0.9285, 0.9436], ["O", 0.5435, 0.114, 0.2138], ["O", 0.7341, 0.3722, 0.1506], ["O", 0.7062, 0.9244, 0.9536], ["Ti", 0.9265, 0.8861, 0.2111], ["O", 0.2224, 0.0839, 0.642], ["Ti", 0.1822, 0.2027, 0.0332], ["O", 0.8353, 0.8788, 0.3719], ["O", 0.0461, 0.6658, 0.6347], ["Be", 0.1678, 0.3313, 0.6484], ["O", 0.6118, 0.2646, 0.7233], ["Ti", 0.8353, 0.8113, 0.8887], ["O", 0.7707, 0.3692, 0.4045], ["O", 0.4579, 0.3434, 0.161], ["O", 0.0516, 0.3291, 0.9996], ["O", 0.1152, 0.415, 0.3783], ["O", 0.4106, 0.5467, 0.8866], ["O", 0.5669, 0.5354, 0.0656], ["O", 0.5679, 0.8732, 0.16], ["Be", 0.4705, 0.2774, 0.7975], ["Be", 0.2474, 0.1465, 0.2553], ["Ti", 0.8414, 0.0124, 0.4821], ["Be", 0.9131, 0.6245, 0.6482], ["O", 0.935, 0.6315, 0.4034], ["Be", 0.7801, 0.437, 0.2773], ["O", 0.8657, 0.4974, 0.6013], ["O", 0.2322, 0.8105, 0.9722], ["Ti", 0.2105, 0.8743, 0.3778], ["O", 0.4976, 0.3153, 0.9424], ["O", 0.1019, 0.8933, 0.7557], ["O", 0.8986, 0.1864, 0.0975], ["Ti", 0.7092, 0.1314, 0.6998], ["Be", 0.4795, 0.0581, 0.8296], ["O", 0.8031, 0.1356, 0.8269], ["O", 0.5107, 0.6612, 0.2904], ["Be", 0.5978, 0.5873, 0.2028], ["O", 0.6626, 0.4891, 0.8542], ["O", 0.3178, 0.5777, 0.122]]}, "structure_after_r2scan": {"lattice_angstrom": [[11.045, 0.03, 0.102], [0.03, 11.038, -0.26], [0.102, -0.26, 10.446]], "sites_fractional": [["O", 0.7159, 0.6875, 0.9434], ["O", 0.9362, 0.4063, 0.2364], ["O", 0.8729, 0.54, 0.0274], ["O", 0.4824, 0.0208, 0.9661], ["O", 0.3099, 0.1616, 0.0977], ["O", 0.7961, 0.9761, 0.1534], ["O", 0.1634, 0.8686, 0.5221], ["Ti", 0.7935, 0.6897, 0.3757], ["Ti", 0.1839, 0.6889, 0.1023], ["O", 0.1578, 0.6028, 0.9503], ["O", 0.4484, 0.8618, 0.6027], ["O", 0.1105, 0.215, 0.1823], ["O", 0.1915, 0.2725, 0.8156], ["O", 0.2276, 0.0449, 0.3452], ["Be", 0.427, 0.7396, 0.6585], ["O", 0.705, 0.7032, 0.5204], ["Ti", 0.3031, 0.1371, 0.4932], ["Be", 0.763, 0.4371, 0.5274], ["Ti", 0.133, 0.4541, 0.8838], ["Ti", 0.7878, 0.074, 0.9745], ["O", 0.8607, 0.6887, 0.7688], ["Ti", 0.359, 0.6217, 0.3752], ["Ti", 0.5532, 0.9631, 0.5521], ["Be", 0.6286, 0.6184, 0.6025], ["Ti", 0.8182, 0.5394, 0.8663], ["Ti", 0.1699, 0.7635, 0.6582], ["Be", 0.2463, 0.3579, 0.4232], ["O", 0.5341, 0.6588, 0.7162], ["O", 0.721, 0.5578, 0.2893], ["Be", 0.9681, 0.1872, 0.6037], ["Be", 0.5033, 0.8087, 0.2782], ["Be", 0.2542, 0.142, 0.7773], ["O", 0.3656, 0.6374, 0.556], ["O", 0.7359, 0.0975, 0.3707], ["Ti", 0.8941, 0.3538, 0.0668], ["Ti", 0.4801, 0.1669, 0.0661], ["Be", 0.1151, 0.9835, 0.6257], ["O", 0.356, 0.8123, 0.3224], ["O", 0.049, 0.6038, 0.1675], ["O", 0.1107, 0.8199, 0.2273], ["Ti", 0.0574, 0.5435, 0.3308], ["O", 0.8037, 0.3598, 0.9096], ["Be", 0.9619, 0.4113, 0.6799], ["O", 0.3107, 0.245, 0.3349], ["O", 0.7397, 0.977, 0.5801], ["Be", 0.9859, 0.1324, 0.1808], ["O", 0.2581, 0.3871, 0.0157], ["O", 0.4484, 0.4003, 0.7046], ["O", 0.0313, 0.9986, 0.1138], ["Ti", 0.5599, 0.6406, 0.9048], ["Be", 0.3353, 0.7865, 0.9028], ["O", 0.8422, 0.7321, 0.2021], ["Be", 0.8144, 0.2238, 0.3981], ["Be", 0.5981, 0.4129, 0.7004], ["O", 0.2138, 0.4722, 0.7208], ["O", 0.2615, 0.2935, 0.555], ["O", 0.9575, 0.7754, 0.0175], ["O", 0.5901, 0.8947, 0.3804], ["Ti", 0.6508, 0.3637, 0.9885], ["O", 0.6543, 0.1834, 0.0009], ["O", 0.9838, 0.4818, 0.81], ["Be", 0.3997, 0.3438, 0.2956], ["Ti", 0.3999, 0.4642, 0.0557], ["O", 0.0356, 0.3017, 0.638], ["O", 0.6408, 0.4813, 0.5828], ["O", 0.3939, 0.16, 0.7965], ["O", 0.9208, 0.9574, 0.8967], ["Be", 0.9253, 0.6531, 0.1017], ["Be", 0.5523, 0.8969, 0.0047], ["O", 0.1882, 0.6365, 0.3731], ["O", 0.998, 0.0501, 0.5782], ["O", 0.4583, 0.0928, 0.5045], ["O", 0.9446, 0.1805, 0.331], ["O", 0.4733, 0.785, 0.9389], ["Ti", 0.3651, 0.5364, 0.7179], ["O", 0.582, 0.0339, 0.7244], ["O", 0.3561, 0.4561, 0.3779], ["Be", 0.0265, 0.2991, 0.2974], ["O", 0.1709, 0.0753, 0.9093], ["Ti", 0.6446, 0.9975, 0.2533], ["O", 0.3113, 0.7345, 0.7627], ["O", 0.8305, 0.1957, 0.5637], ["Ti", 0.0889, 0.9394, 0.9479], ["O", 0.5344, 0.1135, 0.2122], ["O", 0.7284, 0.3681, 0.1421], ["O", 0.6991, 0.9223, 0.9378], ["Ti", 0.9268, 0.8782, 0.1954], ["O", 0.225, 0.0768, 0.6391], ["Ti", 0.1826, 0.2324, 0.0055], ["O", 0.8942, 0.8844, 0.3737], ["O", 0.0599, 0.6554, 0.6341], ["Be", 0.1744, 0.3223, 0.6726], ["O", 0.6172, 0.272, 0.7295], ["Ti", 0.8324, 0.8131, 0.8995], ["O", 0.772, 0.3567, 0.404], ["O", 0.4618, 0.3503, 0.168], ["O", 0.0464, 0.3442, 0.9918], ["O", 0.1147, 0.3915, 0.3764], ["O", 0.4046, 0.5525, 0.8963], ["O", 0.568, 0.5387, 0.069], ["O", 0.5617, 0.8727, 0.1539], ["Be", 0.471, 0.28, 0.7895], ["Be", 0.2383, 0.1593, 0.2372], ["Ti", 0.8577, 0.0214, 0.4749], ["Be", 0.9264, 0.6188, 0.6503], ["O", 0.9305, 0.6162, 0.4207], ["Be", 0.7812, 0.4239, 0.2783], ["O", 0.8665, 0.4881, 0.6193], ["O", 0.2224, 0.8267, 0.9914], ["Ti", 0.2104, 0.8781, 0.3512], ["O", 0.4872, 0.3256, 0.941], ["O", 0.1079, 0.8899, 0.7552], ["O", 0.8915, 0.1814, 0.0747], ["Ti", 0.7135, 0.1403, 0.6901], ["Be", 0.4811, 0.0586, 0.8246], ["O", 0.8154, 0.1328, 0.8149], ["O", 0.5116, 0.66, 0.2955], ["Be", 0.6034, 0.5813, 0.2131], ["O", 0.6494, 0.4894, 0.8362], ["O", 0.3154, 0.5998, 0.1479]]}, "run_times": ["r²SCAN and HSE06 on the channel's crystal in our DFT code (8 atoms): 26 s on 16 vCPUs (Intel Xeon).", "melt, quench and vibrations of the glass with PET-MAD, 6 runs (120 atoms): 2,001 to 2,997 s each on 4 vCPUs (AMD EPYC, Intel Xeon).", "r²SCAN relaxation of the glass in our DFT code, 6 runs (120 atoms): 255 to 1,014 s each on 16 vCPUs (AMD EPYC, Intel Xeon).", "levels of the glass in our DFT code, once with HSE06 and twice with dielectric-dependent PBE0, 6 runs (120 atoms): 254 to 688 s each on 16 vCPUs (AMD EPYC, Intel Xeon).", "melt and quench of the insulator on the channel with PET-MAD, 10 runs (234 atoms): 1,028 to 6,361 s each on 16 vCPUs (AMD EPYC).", "r²SCAN relaxation of the stack in our DFT code, 10 runs (234 atoms): 130 to 381 s each on 16 vCPUs (AMD EPYC, Intel Xeon)."]}